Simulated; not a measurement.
{"formula": "C2HAgN4O2", "space_group": "P2_1/c", "property": "band gap", "method": {"name": "HSE06, without phonons or spin–orbit coupling, but for the values that name the coupling", "program": "dft", "known_error": "In our tests on 80 compounds of Cu or Ag, HSE06 missed the measured gap by 0.35 eV on average, and was usually too narrow."}, "notes": ["HSE06's band edges were sought on its k-mesh, at points where the ground state's bands lie at or near their edges, and where its own levels pointed to a narrower gap. So a place that symmetry doesn't fix is usually taken from those bands, and is only rough.", "Coordinates of k are in the reciprocal axes of the conventional cell."], "caution": "The crystal's structure or ground state is in some doubt; see the notes after the results.", "structure": {"cell": {"a": 3.337, "b": 11.471, "c": 11.364, "beta": 91.51}, "sites": [["Ag", "4e", 0.1324, 0.1237, 0.1291], ["C", "4e", 0.0577, 0.1176, 0.7465], ["C", "4e", 0.2939, 0.233, 0.8702], ["O", "4e", 0.4051, 0.6734, 0.9748], ["O", "4e", 0.49, 0.5793, 0.1398], ["N", "4e", 0.0957, 0.0591, 0.8484], ["N", "4e", 0.1765, 0.2285, 0.7564], ["N", "4e", 0.2492, 0.134, 0.9292], ["N", "4e", 0.4743, 0.1663, 0.4222], ["H", "4e", 0.0566, 0.5786, 0.8338]], "relaxed_in": "r²SCAN+rVV10", "starting_structure": "a measured one from the Crystallography Open Database"}, "values": {"band_gap_eV": 2.8, "gap_type": "indirect", "valence_top_at": "Γ", "conduction_bottom_at": "near k = (0.5, 0.33, 0)", "least_direct_gap_eV": 2.91, "least_direct_gap_at": "near k = (0.5, 0.33, 0)", "band_gap_with_spin_orbit_eV": 2.77}, "ground_state": {"method": "r²SCAN+rVV10", "program": "dft", "energy_above_hull_meV_per_atom": 549, "band_gap_eV": 1.59, "magnetic_order": "none"}, "notes_on_the_results": {"notes": ["The gap with spin–orbit coupling is HSE06's, less the 0.03 eV that the coupling takes from the gap in r²SCAN on this structure.", "The remaining notes are on the crystal's structure and ground state.", "Its volume ends 8% smaller and its cell's a ends 7% shorter than in the measured structure from which it began. The calculation leaves out thermal and zero-point expansion."]}, "run_times": {"this_property": ["HSE06 single point with band energies (40 atoms, 24 k-points, bands at 8 k-points): 61 s on 16 vCPUs (AMD EPYC).", "r²SCAN single point (40 atoms, 24 k-points): 15 s on 4 vCPUs (AMD EPYC).", "r²SCAN single point (40 atoms, 108 k-points): 16 s on 16 vCPUs (AMD EPYC).", "r²SCAN single point with band energies, 2 runs (40 atoms, 24 k-points): 16 s (bands at 59 k-points) and 20 s (bands at 81 k-points) on 16 vCPUs (AMD EPYC).", "r²SCAN+SOC single point with band energies (40 atoms, 24 k-points, with a search for the band edges over many further k-points): 40 s on 16 vCPUs (AMD EPYC).", "Together these used 42 vCPU-minutes.", "Of these, the runs added for a study of the band edges with spin–orbit coupling (methods run: r²SCAN, r²SCAN+SOC) used 26 vCPU-minutes.", "A calculation may also rest on runs that weren't added for it."]}}